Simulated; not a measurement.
{"formula": "ZnGa2S4", "space_group": "P-42m", "property": "point defect", "of": {"defect": "interstitial Ga"}, "method": {"name": "HSE06 supercell at one k-point, with the atoms held where r²SCAN left them after a search in PBEsol, and corrected for its size", "program": "VASP 6.6.1, with our DFT code for the band gap and the permittivities, and pydefect 0.10.1 for the correction"}, "notes": ["Charges from +3 to −1 were calculated, in a supercell of 56 atoms whose images lie 10.8 Å apart. There, at one mean-value k-point, away from Γ, VASP relaxed twelve defect structures with PBEsol, and then, with r²SCAN, the best at each charge that the defect held. A relaxation stops, often at its first step in the second functional, once it is predicted to gain under 4 meV more in the first or 8 meV in the second, and that gain is counted. One that runs out of steps may have up to 50 meV left. The size correction (after Kumagai and Oba) uses a static permittivity of 8.5 to 9.1 by axis.", "Each charge's spin was chosen at a k-point that splits degenerate levels, and in PBEsol unless another came close there, so a higher one may be the true one. Only its likeliest places were calculated, so a lower one may have been missed. Only the nearest neighbours are listed, so longer bonds may be left out.", "The remaining notes are on the crystal's structure and ground state.", "A real form can lie above another if it is made at high pressure or temperature. DFT can also misrank two forms, as r²SCAN puts rutile above anatase, and hcp Co above bcc.", "The gap in r²SCAN is typically 20 to 30% too narrow, by our tests."], "caution": "Some of these results are doubtful; see the notes after them.", "structure": {"cell": {"a": 5.191, "c": 5.387}, "sites": [["Zn", "1a", 0, 0, 0], ["Ga", "2f", 0.5, 0, 0.5], ["S", "4n", 0.2621, 0.2621, 0.2453]], "relaxed_in": "r²SCAN", "starting_structure": "a calculated one from the Materials Project"}, "values": {"host_band_gap_eV": 3.17, "stable_charges": [3, 1, 0, -1], "transition_levels": [{"charges": "+3/+1", "above_valence_band_eV": 2.03, "below_conduction_band_eV": 1.15}, {"charges": "+1/0", "above_valence_band_eV": 2.88, "below_conduction_band_eV": 0.29}, {"charges": "0/-1", "above_valence_band_eV": 3.07, "below_conduction_band_eV": 0.11}]}, "ground_state": {"method": "r²SCAN", "program": "our DFT code", "energy_above_hull_meV_per_atom": 9, "magnetic_order": "none"}, "notes_on_the_results": {"notes": ["VASP then ran HSE06 on five of the defect's structures and on the perfect cell, with the atoms held. Those are the states that were stable in r²SCAN or might become so, and the hybrid hasn't tested any other charge. The valence-band top is the perfect cell's highest level, moved by r²SCAN's step from its k-point to the true top, and the gap of 3.2 eV is HSE06's by our DFT code.", "As the Fermi level rises through the gap, the defect's charge goes from +3 to +1, then 0, then −1. (+3/+1) lies 2.03 eV above the valence-band top and 1.15 eV below the conduction-band bottom. It takes more than one electron at once (negative U), and there the charge +2 lies 0.26 eV higher. (+1/0) lies 2.88 eV above the valence-band top and 0.29 eV below the conduction-band bottom. (0/−1) lies 3.07 eV above the valence-band top and 0.11 eV below the conduction-band bottom.", "Counting from the valence-band top, the study from r²SCAN's energies, in the same gap, has (+3/+1) at 1.97 eV; (+1/0) at 2.77 eV; (0/−1) at 3.02 eV.", "At a charge of +3, it has 4 S at 2.28 Å. At a charge of +1, it has 3 S at 2.43 to 2.47 Å, 1 Zn at 2.76 Å and 2 Ga at 2.82 to 2.89 Å. At a charge of 0, with one unpaired electron and 53% of the atoms' spin on two Ga, it has 3 S at 2.25 to 2.58 Å and 1 Ga at 2.42 Å, and one S atom has moved 1.0 Å away from it. At a charge of −1, it has 3 S at 2.32 to 2.70 Å, 1 Ga at 2.47 Å and 1 Zn at 2.81 Å, and one S atom has moved 1.1 Å away from it.", "The charge 0 is stable by only 0.09 eV, which is within this method's error, so it may not be stable at all. The level (0/−1) lies so near the conduction-band bottom that the charge −1 may not be stable. HSE06 often makes so wide a gap too narrow, by a few tenths of an eV or, in the widest, by over 2 eV, so levels may lie further from one edge or both than is given, and one just inside the true gap may be missed.", "The remaining notes are on the crystal's structure and ground state.", "The crystal lies 9 meV per atom above another structure of this formula, one from the Materials Project in space group I-4."], "on_the_method": {"known_error": "This sort of defect wasn't checked systematically, but donors' levels deeper than 0.1 eV were 0.3 eV from measured ones on average, and anion vacancies' 0.5 eV."}}, "run_times": {"this_property": ["Our DFT code, r²SCAN single point (7 atoms, 54 k-points): 8 s on 4 vCPUs (Intel Xeon).", "Our DFT code, HSE06 single point with band energies, 2 runs (7 atoms, 54 k-points): 19 s (bands at 1 k-point) and 43 s (bands at 4 k-points) on 16 vCPUs (Intel Xeon).", "Our DFT code, r²SCAN single point with band energies (7 atoms, 128 k-points, bands at 4 k-points): 9 s on 4 vCPUs (Intel Xeon).", "Our DFT code, r²SCAN DFPT Γ-point phonons, permittivity and Born charges with their ground state (7 atoms, 96 k-points, further k-points of its own for the field's response): 44 s on 4 vCPUs (AMD EPYC 9R45).", "pydefect, finite-size charge corrections, 18 runs: 2 to 3 s each on 4 vCPUs, summing to 38 s.", "Its runs, timed or not, include those on the perfect crystal, and the semilocal search for the defect's structures."]}}